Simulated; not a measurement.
{"series": "Core levels after adsorption of Hhfac on β-Si₃N₄(0001)", "what_changes": "how the surface is ended", "about": "These values are gathered from the members' own records, and the series may have further members that aren't given here. A pair of members is compared in the methods that have both. The methods disagree on it if two put it in opposite orders, each by more than any stated margin, and it's otherwise too close to tell if one is within that margin. Signs are counted likewise. A percentage is null where the mean size is within the margin. Agreement between methods doesn't show that they're right.", "quantities": [{"quantity": "O 1s binding energy from the clean face's vacuum level, in eV", "methods_and_checks": ["Plane-wave PAW DFT in VASP 6.6.1, as the difference of total energies with and without a core hole, corrected on a surface for the hole's periodic images. Each functional takes the same structure, which r²SCAN+rVV10 in our DFT code relaxed, mostly from a learned potential's proposal. Each element's binding energies are tied to one measured line, so the functionals' agreement on their size shows little, and it's their changes between members that test them. The runs have a frozen core, and on our test molecules r²SCAN's 2p shifts of Al, Si, P and S were on average 6 to 7% larger than all-electron PySCF's, by up to 0.6 eV, and some metals' were off by as large a share or more. A small shift whose initial- and final-state parts nearly cancel can be off by a larger one. A member with unlike atoms of an element gives the sort that its note names. Unless the quantity names an element, that atom can be of another element from one member to the next, as the one that binds comes first. Outside metals each face has its own zero, its vacuum level, so a change of binding energy between faces includes that of their potentials, and spectra wouldn't show it as it stands. Members can differ in their site and coverage, and their own records have the known errors."], "members": [{"member": "bare β-Si₃N₄(0001)", "note": "1s of O in Hhfac, bonded to H and C, and to Si of the surface; its sort is unchecked against measurements", "r²SCAN": 540.05, "HSE06": 540.07, "PBEsol": 540.0}, {"member": "β-Si₃N₄(0001) with 6.0 NH₂ and 6.0 NH per nm²", "note": "1s of O in Hhfac, bonded to H and C; its sort is unchecked against measurements", "r²SCAN": 536.02, "HSE06": 535.99, "PBEsol": 536.01}], "agreement": {"margin": 0.1, "all methods": {"on_each_member's_sign": {"agree": 2, "disagree": 0}, "on_each_pair's_order": {"agree": 1, "disagree": 0}}, "HSE06 against r²SCAN": {"on_each_member's_sign": {"agree": 2, "disagree": 0}, "on_each_pair's_order": {"agree": 1, "disagree": 0}, "mean_difference": -0.005, "mean_absolute_difference_as_percent_of_the_mean_size": 0.0, "mean_absolute_difference_in_changes_between_members_as_percent_of_their_mean_size": 1.2}, "PBEsol against r²SCAN": {"on_each_member's_sign": {"agree": 2, "disagree": 0}, "on_each_pair's_order": {"agree": 1, "disagree": 0}, "mean_difference": -0.03, "mean_absolute_difference_as_percent_of_the_mean_size": 0.0, "mean_absolute_difference_in_changes_between_members_as_percent_of_their_mean_size": 1.0}}}, {"quantity": "shift from free Hhfac's O bonded to H and C, in eV", "methods_and_checks": ["Plane-wave PAW DFT in VASP 6.6.1, as the difference of total energies with and without a core hole, corrected on a surface for the hole's periodic images. Each functional takes the same structure, which r²SCAN+rVV10 in our DFT code relaxed, mostly from a learned potential's proposal. Each element's binding energies are tied to one measured line, so the functionals' agreement on their size shows little, and it's their changes between members that test them. The runs have a frozen core, and on our test molecules r²SCAN's 2p shifts of Al, Si, P and S were on average 6 to 7% larger than all-electron PySCF's, by up to 0.6 eV, and some metals' were off by as large a share or more. A small shift whose initial- and final-state parts nearly cancel can be off by a larger one. A member with unlike atoms of an element gives the sort that its note names. Unless the quantity names an element, that atom can be of another element from one member to the next, as the one that binds comes first. Outside metals each face has its own zero, its vacuum level, so a change of binding energy between faces includes that of their potentials, and spectra wouldn't show it as it stands. Members can differ in their site and coverage, and their own records have the known errors."], "members": [{"member": "bare β-Si₃N₄(0001)", "note": "1s of O in Hhfac, bonded to H and C, and to Si of the surface; counted from free Hhfac's O bonded to H and C; its sort is unchecked against measurements", "r²SCAN": -0.39, "HSE06": -0.35, "PBEsol": -0.4}, {"member": "β-Si₃N₄(0001) with 6.0 NH₂ and 6.0 NH per nm²", "note": "1s of O in Hhfac, bonded to H and C; counted from free Hhfac's O bonded to H and C; its sort is unchecked against measurements", "r²SCAN": -4.41, "HSE06": -4.42, "PBEsol": -4.39}], "agreement": {"margin": 0.1, "all methods": {"on_each_member's_sign": {"agree": 2, "disagree": 0}, "on_each_pair's_order": {"agree": 1, "disagree": 0}}, "HSE06 against r²SCAN": {"on_each_member's_sign": {"agree": 2, "disagree": 0}, "on_each_pair's_order": {"agree": 1, "disagree": 0}, "mean_difference": 0.015, "mean_absolute_difference_as_percent_of_the_mean_size": 1.0, "mean_absolute_difference_in_changes_between_members_as_percent_of_their_mean_size": 1.2}, "PBEsol against r²SCAN": {"on_each_member's_sign": {"agree": 2, "disagree": 0}, "on_each_pair's_order": {"agree": 1, "disagree": 0}, "mean_difference": 0.005, "mean_absolute_difference_as_percent_of_the_mean_size": 0.6, "mean_absolute_difference_in_changes_between_members_as_percent_of_their_mean_size": 0.7}}}, {"quantity": "C 1s binding energy from the clean face's vacuum level, in eV", "methods_and_checks": ["Plane-wave PAW DFT in VASP 6.6.1, as the difference of total energies with and without a core hole, corrected on a surface for the hole's periodic images. Each functional takes the same structure, which r²SCAN+rVV10 in our DFT code relaxed, mostly from a learned potential's proposal. Each element's binding energies are tied to one measured line, so the functionals' agreement on their size shows little, and it's their changes between members that test them. The runs have a frozen core, and on our test molecules r²SCAN's 2p shifts of Al, Si, P and S were on average 6 to 7% larger than all-electron PySCF's, by up to 0.6 eV, and some metals' were off by as large a share or more. A small shift whose initial- and final-state parts nearly cancel can be off by a larger one. A member with unlike atoms of an element gives the sort that its note names. Unless the quantity names an element, that atom can be of another element from one member to the next, as the one that binds comes first. Outside metals each face has its own zero, its vacuum level, so a change of binding energy between faces includes that of their potentials, and spectra wouldn't show it as it stands. Members can differ in their site and coverage, and their own records have the known errors."], "members": [{"member": "bare β-Si₃N₄(0001)", "note": "1s of C in Hhfac, bonded to O and 2 C, and to N of the surface; its sort is unchecked against measurements", "r²SCAN": 294.04, "HSE06": 294.2, "PBEsol": 294.02}, {"member": "β-Si₃N₄(0001) with 6.0 NH₂ and 6.0 NH per nm²", "note": "1s of C in Hhfac, bonded to O and 2 C, and to N of the surface; its sort is unchecked against measurements", "r²SCAN": 292.02, "HSE06": 292.19, "PBEsol": 291.94}], "agreement": {"margin": 0.1, "all methods": {"on_each_member's_sign": {"agree": 2, "disagree": 0}, "on_each_pair's_order": {"agree": 1, "disagree": 0}}, "HSE06 against r²SCAN": {"on_each_member's_sign": {"agree": 2, "disagree": 0}, "on_each_pair's_order": {"agree": 1, "disagree": 0}, "mean_difference": 0.165, "mean_absolute_difference_as_percent_of_the_mean_size": 0.1, "mean_absolute_difference_in_changes_between_members_as_percent_of_their_mean_size": 0.5}, "PBEsol against r²SCAN": {"on_each_member's_sign": {"agree": 2, "disagree": 0}, "on_each_pair's_order": {"agree": 1, "disagree": 0}, "mean_difference": -0.05, "mean_absolute_difference_as_percent_of_the_mean_size": 0.0, "mean_absolute_difference_in_changes_between_members_as_percent_of_their_mean_size": 3.0}}}, {"quantity": "shift from free Hhfac's C bonded to O and 2 C, in eV", "methods_and_checks": ["Plane-wave PAW DFT in VASP 6.6.1, as the difference of total energies with and without a core hole, corrected on a surface for the hole's periodic images. Each functional takes the same structure, which r²SCAN+rVV10 in our DFT code relaxed, mostly from a learned potential's proposal. Each element's binding energies are tied to one measured line, so the functionals' agreement on their size shows little, and it's their changes between members that test them. The runs have a frozen core, and on our test molecules r²SCAN's 2p shifts of Al, Si, P and S were on average 6 to 7% larger than all-electron PySCF's, by up to 0.6 eV, and some metals' were off by as large a share or more. A small shift whose initial- and final-state parts nearly cancel can be off by a larger one. A member with unlike atoms of an element gives the sort that its note names. Unless the quantity names an element, that atom can be of another element from one member to the next, as the one that binds comes first. Outside metals each face has its own zero, its vacuum level, so a change of binding energy between faces includes that of their potentials, and spectra wouldn't show it as it stands. Members can differ in their site and coverage, and their own records have the known errors."], "members": [{"member": "bare β-Si₃N₄(0001)", "note": "1s of C in Hhfac, bonded to O and 2 C, and to N of the surface; counted from free Hhfac's C bonded to O and 2 C (the one at 294.47 eV in r²SCAN, 1.23, 1.43 and 1.54 Å from its heavy neighbours); its sort is unchecked against measurements. Of its like atoms that share a line, only the one with the hole gives the shift. They differ in the gas, so a step to another member can include a change of atom.", "r²SCAN": -0.42, "HSE06": -0.53, "PBEsol": -0.34}, {"member": "β-Si₃N₄(0001) with 6.0 NH₂ and 6.0 NH per nm²", "note": "1s of C in Hhfac, bonded to O and 2 C, and to N of the surface; counted from free Hhfac's C bonded to O and 2 C (the one at 294.33 eV in r²SCAN, 1.31, 1.36 and 1.52 Å from its heavy neighbours); its sort is unchecked against measurements", "r²SCAN": -2.31, "HSE06": -2.29, "PBEsol": -2.33}], "agreement": {"margin": 0.1, "all methods": {"on_each_member's_sign": {"agree": 2, "disagree": 0}, "on_each_pair's_order": {"agree": 1, "disagree": 0}}, "HSE06 against r²SCAN": {"on_each_member's_sign": {"agree": 2, "disagree": 0}, "on_each_pair's_order": {"agree": 1, "disagree": 0}, "mean_difference": -0.045, "mean_absolute_difference_as_percent_of_the_mean_size": 4.8, "mean_absolute_difference_in_changes_between_members_as_percent_of_their_mean_size": 6.9}, "PBEsol against r²SCAN": {"on_each_member's_sign": {"agree": 2, "disagree": 0}, "on_each_pair's_order": {"agree": 1, "disagree": 0}, "mean_difference": 0.03, "mean_absolute_difference_as_percent_of_the_mean_size": 3.7, "mean_absolute_difference_in_changes_between_members_as_percent_of_their_mean_size": 5.3}}}, {"quantity": "F 1s binding energy from the clean face's vacuum level, in eV", "methods_and_checks": ["Plane-wave PAW DFT in VASP 6.6.1, as the difference of total energies with and without a core hole, corrected on a surface for the hole's periodic images. Each functional takes the same structure, which r²SCAN+rVV10 in our DFT code relaxed, mostly from a learned potential's proposal. Each element's binding energies are tied to one measured line, so the functionals' agreement on their size shows little, and it's their changes between members that test them. The runs have a frozen core, and on our test molecules r²SCAN's 2p shifts of Al, Si, P and S were on average 6 to 7% larger than all-electron PySCF's, by up to 0.6 eV, and some metals' were off by as large a share or more. A small shift whose initial- and final-state parts nearly cancel can be off by a larger one. A member with unlike atoms of an element gives the sort that its note names. Unless the quantity names an element, that atom can be of another element from one member to the next, as the one that binds comes first. Outside metals each face has its own zero, its vacuum level, so a change of binding energy between faces includes that of their potentials, and spectra wouldn't show it as it stands. Members can differ in their site and coverage, and their own records have the known errors."], "members": [{"member": "bare β-Si₃N₄(0001)", "note": "1s of F in Hhfac, bonded to C; its sort is unchecked against measurements", "r²SCAN": 693.51, "HSE06": 693.51, "PBEsol": 693.47}, {"member": "β-Si₃N₄(0001) with 6.0 NH₂ and 6.0 NH per nm²", "note": "1s of F in Hhfac, bonded to C; the mean of 3 at 691.26 and 3 at 691.80 in r²SCAN; its sort is unchecked against measurements", "r²SCAN": 691.53, "HSE06": 691.54, "PBEsol": 691.48}], "agreement": {"margin": 0.1, "all methods": {"on_each_member's_sign": {"agree": 2, "disagree": 0}, "on_each_pair's_order": {"agree": 1, "disagree": 0}}, "HSE06 against r²SCAN": {"on_each_member's_sign": {"agree": 2, "disagree": 0}, "on_each_pair's_order": {"agree": 1, "disagree": 0}, "mean_difference": 0.005, "mean_absolute_difference_as_percent_of_the_mean_size": 0.0, "mean_absolute_difference_in_changes_between_members_as_percent_of_their_mean_size": 0.5}, "PBEsol against r²SCAN": {"on_each_member's_sign": {"agree": 2, "disagree": 0}, "on_each_pair's_order": {"agree": 1, "disagree": 0}, "mean_difference": -0.045, "mean_absolute_difference_as_percent_of_the_mean_size": 0.0, "mean_absolute_difference_in_changes_between_members_as_percent_of_their_mean_size": 0.5}}}, {"quantity": "shift from free Hhfac's F bonded to C, in eV", "methods_and_checks": ["Plane-wave PAW DFT in VASP 6.6.1, as the difference of total energies with and without a core hole, corrected on a surface for the hole's periodic images. Each functional takes the same structure, which r²SCAN+rVV10 in our DFT code relaxed, mostly from a learned potential's proposal. Each element's binding energies are tied to one measured line, so the functionals' agreement on their size shows little, and it's their changes between members that test them. The runs have a frozen core, and on our test molecules r²SCAN's 2p shifts of Al, Si, P and S were on average 6 to 7% larger than all-electron PySCF's, by up to 0.6 eV, and some metals' were off by as large a share or more. A small shift whose initial- and final-state parts nearly cancel can be off by a larger one. A member with unlike atoms of an element gives the sort that its note names. Unless the quantity names an element, that atom can be of another element from one member to the next, as the one that binds comes first. Outside metals each face has its own zero, its vacuum level, so a change of binding energy between faces includes that of their potentials, and spectra wouldn't show it as it stands. Members can differ in their site and coverage, and their own records have the known errors."], "members": [{"member": "bare β-Si₃N₄(0001)", "note": "1s of F in Hhfac, bonded to C; counted from free Hhfac's F bonded to C (the mean of 6 such atoms, at 694.49 eV in r²SCAN, which lie from 694.41 to 694.63); its sort is unchecked against measurements", "r²SCAN": -0.98, "HSE06": -1.03, "PBEsol": -0.98}, {"member": "β-Si₃N₄(0001) with 6.0 NH₂ and 6.0 NH per nm²", "note": "1s of F in Hhfac, bonded to C; the mean of 3 at -3.16 and 3 at -2.76 in r²SCAN; counted from free Hhfac's F bonded to C (the mean of 3 such atoms, at 694.42 eV in r²SCAN) and free Hhfac's F bonded to C (the mean of 3 such atoms, at 694.56 eV in r²SCAN, which lie from 694.52 to 694.63); its sort is unchecked against measurements", "r²SCAN": -2.96, "HSE06": -2.99, "PBEsol": -2.97}], "agreement": {"margin": 0.1, "all methods": {"on_each_member's_sign": {"agree": 2, "disagree": 0}, "on_each_pair's_order": {"agree": 1, "disagree": 0}}, "HSE06 against r²SCAN": {"on_each_member's_sign": {"agree": 2, "disagree": 0}, "on_each_pair's_order": {"agree": 1, "disagree": 0}, "mean_difference": -0.04, "mean_absolute_difference_as_percent_of_the_mean_size": 2.0, "mean_absolute_difference_in_changes_between_members_as_percent_of_their_mean_size": 1.0}, "PBEsol against r²SCAN": {"on_each_member's_sign": {"agree": 2, "disagree": 0}, "on_each_pair's_order": {"agree": 1, "disagree": 0}, "mean_difference": -0.005, "mean_absolute_difference_as_percent_of_the_mean_size": 0.3, "mean_absolute_difference_in_changes_between_members_as_percent_of_their_mean_size": 0.5}}}, {"quantity": "shift from free Hhfac's O bonded to C, in eV", "methods_and_checks": ["Plane-wave PAW DFT in VASP 6.6.1, as the difference of total energies with and without a core hole, corrected on a surface for the hole's periodic images. Each functional takes the same structure, which r²SCAN+rVV10 in our DFT code relaxed, mostly from a learned potential's proposal. Each element's binding energies are tied to one measured line, so the functionals' agreement on their size shows little, and it's their changes between members that test them. The runs have a frozen core, and on our test molecules r²SCAN's 2p shifts of Al, Si, P and S were on average 6 to 7% larger than all-electron PySCF's, by up to 0.6 eV, and some metals' were off by as large a share or more. A small shift whose initial- and final-state parts nearly cancel can be off by a larger one. A member with unlike atoms of an element gives the sort that its note names. Unless the quantity names an element, that atom can be of another element from one member to the next, as the one that binds comes first. Outside metals each face has its own zero, its vacuum level, so a change of binding energy between faces includes that of their potentials, and spectra wouldn't show it as it stands. Members can differ in their site and coverage, and their own records have the known errors."], "members": [{"member": "bare β-Si₃N₄(0001)", "note": "1s of O in Hhfac, bonded to C, and to Si of the surface; counted from free Hhfac's O bonded to C; its sort is unchecked against measurements", "HSE06": -0.75, "PBEsol": -0.72}, {"member": "β-Si₃N₄(0001) with 6.0 NH₂ and 6.0 NH per nm²", "note": "1s of O in Hhfac, bonded to C; counted from free Hhfac's O bonded to C; its sort is unchecked against measurements", "r²SCAN": -4.38, "HSE06": -4.51, "PBEsol": -4.33}]}, {"quantity": "shift from free Hhfac's C bonded to H and 2 C, in eV", "methods_and_checks": ["Plane-wave PAW DFT in VASP 6.6.1, as the difference of total energies with and without a core hole, corrected on a surface for the hole's periodic images. Each functional takes the same structure, which r²SCAN+rVV10 in our DFT code relaxed, mostly from a learned potential's proposal. Each element's binding energies are tied to one measured line, so the functionals' agreement on their size shows little, and it's their changes between members that test them. The runs have a frozen core, and on our test molecules r²SCAN's 2p shifts of Al, Si, P and S were on average 6 to 7% larger than all-electron PySCF's, by up to 0.6 eV, and some metals' were off by as large a share or more. A small shift whose initial- and final-state parts nearly cancel can be off by a larger one. A member with unlike atoms of an element gives the sort that its note names. Unless the quantity names an element, that atom can be of another element from one member to the next, as the one that binds comes first. Outside metals each face has its own zero, its vacuum level, so a change of binding energy between faces includes that of their potentials, and spectra wouldn't show it as it stands. Members can differ in their site and coverage, and their own records have the known errors."], "members": [{"member": "bare β-Si₃N₄(0001)", "note": "1s of C in Hhfac, bonded to H and 2 C, and to Si of the surface; counted from free Hhfac's C bonded to H and 2 C; its sort is unchecked against measurements", "r²SCAN": -1.01, "HSE06": -0.94, "PBEsol": -0.93}, {"member": "β-Si₃N₄(0001) with 6.0 NH₂ and 6.0 NH per nm²", "note": "1s of C in Hhfac, bonded to H and 2 C; counted from free Hhfac's C bonded to H and 2 C; its sort is unchecked against measurements", "r²SCAN": -4.05, "HSE06": -4.09, "PBEsol": -4.01}], "agreement": {"margin": 0.1, "all methods": {"on_each_member's_sign": {"agree": 2, "disagree": 0}, "on_each_pair's_order": {"agree": 1, "disagree": 0}}, "HSE06 against r²SCAN": {"on_each_member's_sign": {"agree": 2, "disagree": 0}, "on_each_pair's_order": {"agree": 1, "disagree": 0}, "mean_difference": 0.015, "mean_absolute_difference_as_percent_of_the_mean_size": 2.2, "mean_absolute_difference_in_changes_between_members_as_percent_of_their_mean_size": 3.6}, "PBEsol against r²SCAN": {"on_each_member's_sign": {"agree": 2, "disagree": 0}, "on_each_pair's_order": {"agree": 1, "disagree": 0}, "mean_difference": 0.06, "mean_absolute_difference_as_percent_of_the_mean_size": 2.4, "mean_absolute_difference_in_changes_between_members_as_percent_of_their_mean_size": 1.3}}}, {"quantity": "shift from free Hhfac's C bonded to 3 F and C, in eV", "methods_and_checks": ["Plane-wave PAW DFT in VASP 6.6.1, as the difference of total energies with and without a core hole, corrected on a surface for the hole's periodic images. Each functional takes the same structure, which r²SCAN+rVV10 in our DFT code relaxed, mostly from a learned potential's proposal. Each element's binding energies are tied to one measured line, so the functionals' agreement on their size shows little, and it's their changes between members that test them. The runs have a frozen core, and on our test molecules r²SCAN's 2p shifts of Al, Si, P and S were on average 6 to 7% larger than all-electron PySCF's, by up to 0.6 eV, and some metals' were off by as large a share or more. A small shift whose initial- and final-state parts nearly cancel can be off by a larger one. A member with unlike atoms of an element gives the sort that its note names. Unless the quantity names an element, that atom can be of another element from one member to the next, as the one that binds comes first. Outside metals each face has its own zero, its vacuum level, so a change of binding energy between faces includes that of their potentials, and spectra wouldn't show it as it stands. Members can differ in their site and coverage, and their own records have the known errors."], "members": [{"member": "bare β-Si₃N₄(0001)", "note": "1s of C in Hhfac, bonded to 3 F and C; counted from free Hhfac's C bonded to 3 F and C (the one at 298.76 eV in r²SCAN, 1.32, 1.34, 1.35 and 1.54 Å from its heavy neighbours); its sort is unchecked against measurements. Of its like atoms that share a line, only the one with the hole gives the shift. They differ in the gas, so a step to another member can include a change of atom.", "r²SCAN": -1.15, "HSE06": -1.22, "PBEsol": -1.12}, {"member": "β-Si₃N₄(0001) with 6.0 NH₂ and 6.0 NH per nm²", "note": "1s of C in Hhfac, bonded to 3 F and C; the mean of 1 at -3.16 and 1 at -3.22 in r²SCAN; counted from free Hhfac's C bonded to 3 F and C (the one at 298.76 eV in r²SCAN, 1.32, 1.34, 1.35 and 1.54 Å from its heavy neighbours) and free Hhfac's C bonded to 3 F and C (the one at 299.11 eV in r²SCAN, 1.34, 1.34, 1.34 and 1.52 Å from its heavy neighbours); its own record has a doubt; its sort is unchecked against measurements. At least one line's energy was slow to settle, probably as electrons drifted into a level that the hole pulls down, so every functional's value may include some or all of that transfer.", "r²SCAN": -3.19, "HSE06": -3.21, "PBEsol": -3.18}], "agreement": {"margin": 0.1, "all methods": {"on_each_member's_sign": {"agree": 2, "disagree": 0}, "on_each_pair's_order": {"agree": 1, "disagree": 0}}, "HSE06 against r²SCAN": {"on_each_member's_sign": {"agree": 2, "disagree": 0}, "on_each_pair's_order": {"agree": 1, "disagree": 0}, "mean_difference": -0.045, "mean_absolute_difference_as_percent_of_the_mean_size": 2.1, "mean_absolute_difference_in_changes_between_members_as_percent_of_their_mean_size": 2.5}, "PBEsol against r²SCAN": {"on_each_member's_sign": {"agree": 2, "disagree": 0}, "on_each_pair's_order": {"agree": 1, "disagree": 0}, "mean_difference": 0.02, "mean_absolute_difference_as_percent_of_the_mean_size": 0.9, "mean_absolute_difference_in_changes_between_members_as_percent_of_their_mean_size": 1.0}}}, {"quantity": "shift from the substrate's own line, of a surface atom that the species has changed, in eV", "methods_and_checks": ["Plane-wave PAW DFT in VASP 6.6.1, as the difference of total energies with and without a core hole, corrected on a surface for the hole's periodic images. Each functional takes the same structure, which r²SCAN+rVV10 in our DFT code relaxed, mostly from a learned potential's proposal. Each element's binding energies are tied to one measured line, so the functionals' agreement on their size shows little, and it's their changes between members that test them. The runs have a frozen core, and on our test molecules r²SCAN's 2p shifts of Al, Si, P and S were on average 6 to 7% larger than all-electron PySCF's, by up to 0.6 eV, and some metals' were off by as large a share or more. A small shift whose initial- and final-state parts nearly cancel can be off by a larger one. A member with unlike atoms of an element gives the sort that its note names. Unless the quantity names an element, that atom can be of another element from one member to the next, as the one that binds comes first. Outside metals each face has its own zero, its vacuum level, so a change of binding energy between faces includes that of their potentials, and spectra wouldn't show it as it stands. Members can differ in their site and coverage, and their own records have the known errors."], "members": [{"member": "bare β-Si₃N₄(0001)", "note": "2p3/2 of surface Si bonded to 3 N, and to O of the species; the mean of 1 at 0.55 and 1 at 1.16 in r²SCAN; its sort is unchecked against measurements", "r²SCAN": 0.86, "HSE06": 0.91, "PBEsol": 0.81}, {"member": "β-Si₃N₄(0001) with 6.0 NH₂ and 6.0 NH per nm²", "note": "1s of surface N bonded to 2 H and Si, and to C of the species; its sort is unchecked against measurements", "r²SCAN": 3.45, "HSE06": 3.55, "PBEsol": 3.24}], "agreement": {"margin": 0.1, "all methods": {"on_each_member's_sign": {"agree": 2, "disagree": 0}, "on_each_pair's_order": {"agree": 1, "disagree": 0}}, "HSE06 against r²SCAN": {"on_each_member's_sign": {"agree": 2, "disagree": 0}, "on_each_pair's_order": {"agree": 1, "disagree": 0}, "mean_difference": 0.075, "mean_absolute_difference_as_percent_of_the_mean_size": 3.5, "mean_absolute_difference_in_changes_between_members_as_percent_of_their_mean_size": 1.9}, "PBEsol against r²SCAN": {"on_each_member's_sign": {"agree": 2, "disagree": 0}, "on_each_pair's_order": {"agree": 1, "disagree": 0}, "mean_difference": -0.13, "mean_absolute_difference_as_percent_of_the_mean_size": 6.0, "mean_absolute_difference_in_changes_between_members_as_percent_of_their_mean_size": 6.2}}}]}